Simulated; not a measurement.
{"formula": "NbC", "space_group": "Fm-3m", "property": "relaxed structure and ground state", "method": {"name": "rev-vdW-DF2", "program": "VASP 6.6.1", "in_general": "The crystal is relaxed with density functional theory in VASP, a plane-wave PAW code, using rev-vdW-DF2, a nonlocal van der Waals functional, with spin. DFT starts from a learned potential's guess (PET-MAD or PET-OMat) where that lies near the starting structure, and from the starting structure too where the guess goes far. A few collinear magnetic orders are tried wherever a moment survives, and the relaxation keeps the starting symmetry unless such an order lowers it. All this is at 0 K, for perfectly ordered crystals, without zero-point energy, spin–orbit coupling or a Hubbard U. VASP gives the energies, forces and stresses, and our own optimiser moves the atoms and the cell, with the stress corrected for the finite cutoff."}, "structure": {"cell": {"a": 4.474}, "sites": [["Nb", "4a", 0, 0, 0], ["C", "4b", 0.5, 0.5, 0.5]], "relaxed_in": "rev-vdW-DF2", "starting_structure": "a measured one from the Crystallography Open Database", "before_relaxation": {"space_group": "Fm-3m", "cell": {"a": 4.469}, "sites": [["Nb", "4a", 0, 0, 0], ["C", "4b", 0.5, 0.5, 0.5]]}}, "values": {"volume_Å3_per_atom": 11.19, "density_g_per_cm3": 7.78, "formation_energy_eV_per_atom": -0.628, "band_gap_eV": 0.0, "magnetic_order": "none"}, "measured": ["Measured at an unlisted temperature: a = 4.469 Å (Wyckoff, Crystal Structures, volume 1, 1963; COD 9008682). The relaxed volume is 0.3% larger."], "notes_on_the_results": {"notes": ["Relaxed NbC: space group Fm-3m, 2 atoms in the primitive cell, 11.19 Å³ per atom, 7.78 g/cm³", "Neighbours: Nb has 6 C at 2.24 Å and 12 Nb at 3.16 Å [NbC₆ octahedron]. C has 6 Nb at 2.24 Å.", "Formation energy: −0.628 eV per atom, from bcc Nb (space group Im-3m) and graphite (space group P6_3/mmc).", "Magnetism: no moments. No lower state came from starting with parallel spins.", "Band gap (rev-vdW-DF2): none, so it is a metal. The density of states at the Fermi level, averaged over about 0.1 eV, is 0.37 per eV per atom."]}, "run_times": {"this_calculation": ["VASP, rev-vdW-DF2 single point, 3 runs (2 atoms, light settings): from 10 s (12×12×12 k-mesh) to 20 s (12×12×12 k-mesh, spin-polarised) on 16 vCPUs (AMD EPYC), summing to 47 s.", "The learned potential PET-OMat, finite-difference Hessian to precondition DFT's relaxation, 2 runs (2 atoms): 8 s each on 4 vCPUs (AMD EPYC).", "VASP, rev-vdW-DF2 relaxation, 2 runs (2 atoms, 3 steps): 33 s (2,000 k-points) and 44 s (17×17×17 k-mesh) on 16 vCPUs (AMD EPYC).", "VASP, rev-vdW-DF2 single point with band energies (2 atoms, 2,000 k-points, bands at 177 k-points): 22 s on 16 vCPUs (AMD EPYC).", "Together these used 40 vCPU-minutes."]}}